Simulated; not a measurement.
{"series": "SiI2OCH(CH2N(CH3)2)(CH3)* → SiIOCH(CH2N(CH3)2)(CH3)* + I*, on the clean faces of conductors", "what_changes": "the face", "about": "These values are gathered from the members' own records, and the series may have further members that aren't given here. A pair of members is compared in the methods that have both. The methods disagree on it if two put it in opposite orders, each by more than any stated margin, and it's otherwise too close to tell if one is within that margin. Signs are counted likewise. A percentage is null where the mean size is within the margin. Agreement between methods doesn't show that they're right.", "quantities": [{"quantity": "the reaction's energy, in eV"}, {"quantity": "the barrier, as the rise from the reactants to the highest of them, the top and the products, in eV", "methods_and_checks": ["Plane-wave PAW DFT. rev-vdW-DF2 made the structures and vibrations, from starts that learned potentials proposed, and r²SCAN+rVV10, optB88-vdW and RPBE are single points on those structures. optB88-vdW is close kin to rev-vdW-DF2, so their agreement shows little, and RPBE has no dispersion, so it binds large fragments too weakly. A star marks what is adsorbed. Each fragment is alone in its cell on a clean face, where a film that grows is crowded and rough. Energies are electronic, with no zero-point energy unless they say so. Against 15 barriers of small molecules on Ru, Rh, Ir and NiAl, derived from measurements (three are those of functionals that match molecular beams, one of them RPBE), the mean absolute error was 0.41 eV (46% of the mean size) in rev-vdW-DF2, 0.50 (55%) in r²SCAN+rVV10, 0.35 (39%) in optB88-vdW and 0.16 (18%) in RPBE. On average rev-vdW-DF2 put the 7 from the gas 0.56 eV (77%) too low, the 5 splittings on the surface 0.29 eV (31%) too low and the 3 recombinations 0.28 eV (22%) too high. In rev-vdW-DF2, 29 differences between them of over 0.2 eV (0.87 on average) were 58% off, and 86% had the right sign. So rev-vdW-DF2 missed our pass mark (0.2 eV and 25%, with differences under 50% off and 85% right in sign). RPBE met it. Trends between faces are barely tested. No measured case had a halogen, a precursor or a large ligand, or was on Mo or a silicide."], "members": [{"member": "NiSi(010)", "note": "SiI2OCH(CH2N(CH3)2)(CH3)* moves distant atoms of the slab by up to 0.42 Å, so its energy may include a change of the face itself. The top moves distant atoms of the slab by up to 0.41 Å, so its energy may include a change of the face itself. The minimum just after the top lies 0.29 eV below the products apart, so the way back from there is that much higher. ", "rev-vdW-DF2": 0.1, "r²SCAN+rVV10": 0.15, "optB88-vdW": 0.1}, {"member": "NiSi(111)", "rev-vdW-DF2": 0.11, "r²SCAN+rVV10": 0.11, "optB88-vdW": 0.1}, {"member": "NiSi₂(111)", "rev-vdW-DF2": 0.57, "r²SCAN+rVV10": 0.73, "optB88-vdW": 0.55}, {"member": "δ-Ni₂Si(100)", "rev-vdW-DF2": 0.14, "r²SCAN+rVV10": 0.18, "optB88-vdW": 0.12}]}]}